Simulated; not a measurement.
{"formula": "HfTa5Mo6", "space_group": "Immm", "property": "Bader charges", "method": {"name": "r²SCAN, with Bader's analysis of the density", "program": "our DFT code", "known_error": "In our tests on over 100 crystals, our DFT code's and VASP's mean charges of an element differed by 0.01 e in the median, and by about 0.3 e at most, in perchlorates, where our DFT code's match a calculation with all the electrons."}, "notes": ["Sites are numbered by element in the order of the structure's list, and are given only where an element's atoms differ by 0.05 e or more.", "A Bader charge is not an oxidation state: in a salt it's usually smaller, and in an alloy it also counts how the atoms share the space.", "Our own script averages the atoms' charges, and gives any maximum of the density on a bond between two like atoms of a non-metal or metalloid to those atoms.", "Electrons between the atoms, as in an electride, count as an atom's unless the density has a maximum there.", "The values leave out spin–orbit coupling."], "values": {"mean_charges_e": {"Hf": 1.13, "Ta": 0.52, "Mo": -0.63}, "charges_of_unlike_sites_e": {"Ta1": 0.52, "Ta2": 0.56, "Ta3": 0.5, "Mo1": -0.67, "Mo2": -0.6}, "mean_basin_volumes_Å3": {"Hf": 13.8, "Ta": 15.8, "Mo": 18.3}}, "structure": {"cell": {"a": 4.566, "b": 6.462, "c": 13.703}, "sites": [["Hf", "2a", 0, 0, 0], ["Ta", "2d", 0.5, 0, 0.5], ["Ta", "4i", 0, 0, 0.3331], ["Ta", "4j", 0.5, 0, 0.1667], ["Mo", "4h", 0, 0.245, 0.5], ["Mo", "8l", 0, 0.2524, 0.1686]], "relaxed_in": "r²SCAN", "starting_structure": "a calculated one from the Alexandria database"}, "ground_state": {"method": "r²SCAN", "program": "our DFT code", "energy_above_hull_meV_per_atom": 36, "magnetic_order": "none"}, "run_times": {"this_property": ["Our DFT code, r²SCAN single point with Bader charges (12 atoms, 480 k-points): 21 s on 16 vCPUs (AMD EPYC)."]}}